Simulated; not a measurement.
{"formula": "Ag2SnSe2S", "space_group": "Cmc2_1", "property": "point defect", "of": {"defect": "Sb on Sn's site"}, "method": {"name": "r²SCAN+rVV10 supercell at one k-point, searched from several starting structures in PBEsol, corrected for its size, and set against HSE06's band edges", "program": "VASP 6.6.1, with our DFT code for the band edges and the permittivity, and pydefect 0.10.1 for the correction", "known_error": "Twenty donors' levels were 0.15 eV from measured ones on average, but the seven deeper than 0.1 eV were 0.4 off and the worst 1.4; formation energies were 0.5 eV off for Schottky and Frenkel pairs, nearly all in halides, and a like calculation of neutral oxygen vacancies was 0.8 eV off."}, "notes": ["Charges from +1 to −1 were calculated, in a supercell of 48 atoms whose images lie 10.0 Å apart. There, at one mean-value k-point, away from Γ, VASP relaxed twelve defect structures with PBEsol, and then, with r²SCAN+rVV10, the best at each charge that the defect held. A relaxation stops, often at its first step in the second functional, once it is predicted to gain under 4 meV more in the first or 8 meV in the second, and that gain is counted. One that runs out of steps may have up to 50 meV left. The size correction (after Kumagai and Oba) uses a static permittivity of 10.4 to 13.2 by axis, from our DFT code's perturbation theory with r²SCAN. That functional gives this crystal a direct gap of only 0.35 eV, so the permittivity is a rough one, from a coarse k-mesh that avoids the points of high symmetry.", "Only the nearest neighbours are listed, so longer bonds may be left out.", "The remaining notes are on the crystal's structure and ground state.", "r²SCAN+rVV10 puts Cu's and Ag's filled d levels too high, so such a compound's gap is typically 0.6 to 1.1 eV too narrow, and can close."], "caution": "Some of these results are doubtful; see the notes after them.", "structure": {"cell": {"a": 12.493, "b": 7.324, "c": 6.826}, "sites": [["Ag", "8b", 0.1465, 0.1598, 0], ["Sn", "4a", 0, 0.3315, 0.4779], ["Se", "8b", 0.1699, 0.178, 0.3801], ["S", "4a", 0, 0.3517, 0.8466]], "relaxed_in": "r²SCAN+rVV10", "starting_structure": "a calculated one from the Alexandria database"}, "values": {"host_band_gap_eV": 0.81, "stable_charges": [1, -1], "further_charges_may_be_stable": true, "transition_levels": [{"charges": "+1/-1", "above_valence_band_eV": 0.3, "below_conduction_band_eV": 0.51}], "formation_energy_with_fermi_level_at_valence_band_top_eV": {"+1": 0.28, "0": 0.58, "-1": 0.89}, "formation_energy_with_fermi_level_in_mid_gap_eV": 0.48, "growth_for_these_energies": {"favours_the_defect": "most", "chemical_potentials_from_elements_at_0_K_eV": {"Sb": -0.66, "Sn": -1.24}, "in_equilibrium_with": ["the phases into which the crystal would decompose, in its place", "solid SnSe₂ from the Materials Project", "solid Ag₈SnSe₆ from the Materials Project", "solid AgSe₂ (structure by analogy)", "solid AgSbSe₂ (structure by analogy)"]}, "capture_of_a_carrier": {"charge_before": 1, "captures": "electron", "zero_phonon_line_eV": 0.51, "relaxation_energy_eV": 0.37, "mean_phonon_energy_meV": 24, "huang_rhys_factor": null, "classical_barrier_to_nonradiative_capture_eV": 0.01, "emission_peak_if_radiative_eV": null, "emission_width_at_300_K_eV": null}}, "ground_state": {"method": "r²SCAN+rVV10", "program": "our DFT code", "energy_above_hull_meV_per_atom": 39, "magnetic_order": "none"}, "notes_on_the_results": {"notes": ["Aligned by the mean electrostatic potential, HSE06's valence-band top lies 0.38 eV below r²SCAN+rVV10's, and its conduction-band bottom 0.22 eV above r²SCAN+rVV10's, whose gap is 0.21 eV with the supercell's settings. These values leave out spin–orbit coupling, which hardly changes the ground state's gap. Unless it is said below, a deep level stays put while those edges move, so its depth changes by that edge's shift.", "The level (+1/−1) takes more than one electron at once, but there the charge 0 lies 0.00 eV higher, so near that a negative U isn't shown.", "At a charge of +1, it has 2 S at 2.47 to 2.55 Å and 2 Se at 2.48 Å, where Sn had 2 Se at 2.49 Å and 2 S at 2.49 to 2.52 Å. At a charge of −1, it has 1 S at 2.53 Å and 2 Se at 2.57 Å, where Sn had 2 Se at 2.49 Å and 2 S at 2.49 to 2.52 Å (of which 1 S is now 3.43 Å away), and lies 0.3 Å off the site, and one S atom has moved 1.2 Å away from the defect's site.", "These energies put the crystal 39 meV per atom above its competing phases of other formulas, so it is taken as level with them, which narrows the chemical potentials' range or fixes them.", "At a charge of +1 the defect can capture an electron from the conduction-band bottom, which frees 0.51 eV. The atoms then move, by 7.1 amu^½ Å in mass-weighted distance, and give 0.37 eV to phonons, so the emission peaks at 0.13 eV. Of that relaxation, 0.05 eV is the correction for the cell's size, mostly for the ions' polarisation beyond it. The motion and its forces are only those within the cell. By the forces that set off that motion, the phonons' mean energy is 24 meV, and so the Huang–Rhys factor is 15. That makes the band 0.23 eV wide at half its height in the cold, and 0.34 eV at 300 K. The two states' parabolas cross 0.01 eV up, which is the classical barrier to capture without light. Any error in HSE06's gap passes into these energies. This capture is at the level (+1/0), 0.31 eV above the valence-band top and 0.51 eV below the conduction-band bottom. That isn't among the levels above, since the state at a charge of 0 misses being stable by 0.00 eV where it comes nearest. In that state, with one unpaired electron and 41% of the atoms' spin on one S, one Sb and one Se, it has 2 Se at 2.54 Å and 2 S at 2.57 to 2.79 Å, where Sn had 2 Se at 2.49 Å and 2 S at 2.49 to 2.52 Å, and lies 0.3 Å off the site. Stiff modes rule the phonons' mean energy, and far softer ones the atoms' motion, so that Huang–Rhys factor can't be trusted. By these energies so much of what the capture frees goes to phonons that it would hardly give light, so its peak and width are only for information. In our tests in GaN, this method's emission peaks were 0.15 to 0.9 eV too low."]}, "run_times": {"this_property": ["Our DFT code, r²SCAN single point, 2 runs (12 atoms): 26 s (36 k-points) and 39 s (120 k-points) on 4 vCPUs (Intel Xeon).", "Our DFT code, r²SCAN single point with band energies (12 atoms, 72 k-points, bands at 84 k-points): 13 s on 16 vCPUs (AMD EPYC).", "Our DFT code, r²SCAN single point with band energies, 2 runs (12 atoms): 22 s (64 k-points, bands at 4 k-points) and 36 s (72 k-points, bands at 8 k-points) on 4 vCPUs.", "Our DFT code, HSE06 single point with band energies, 2 runs (12 atoms, 60 k-points): 3.0 min (bands at 1 k-point) and 5.2 min (bands at 5 k-points) on 16 vCPUs (AMD EPYC).", "Our DFT code, HSE06 single point (12 atoms, 60 k-points): 1.9 min on 16 vCPUs (AMD EPYC).", "Our DFT code, r²SCAN DFPT permittivity and Born charges with their ground state (12 atoms, 36 k-points): 4.1 min on 16 vCPUs (AMD EPYC).", "Our DFT code, r²SCAN DFPT Γ-point phonons with their ground state (12 atoms, 36 k-points): 16 min on 16 vCPUs (AMD EPYC).", "pydefect, finite-size charge corrections, 12 runs: 2 to 3 s each on 4 vCPUs, summing to 28 s.", "Its runs, timed or not, include those on the perfect crystal, and any on an element, but not those behind its hull of competing phases."]}}